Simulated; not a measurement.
{"step": "H2O* + Cl* → HCl* + OH*", "face": "Ru(0001)", "about": "Part of a network of reactions for the thermal atomic layer deposition of Ru on itself. The slab was cut from the crystal at rev-vdW-DF2's lattice (a = 2.711, c = 4.276 Å), and is 6.4 Å thick, with its lowest 50% of atoms held. In rev-vdW-DF2's tests of this slab with Cl, CO and an adatom, a finer k-mesh than the energies' moved an energy of adsorption by up to 0.01 eV (0.5%), a wider cell (where the site was the same) by 0.01 eV (0.6%), and more held layers by 0.07 eV (3.3%), where the percentages are of those energies' mean size.", "method": "Plane-wave PAW DFT in our DFT code. rev-vdW-DF2 made the structures and vibrations, from starts that learned potentials proposed, and r²SCAN+rVV10, optB88-vdW and RPBE are single points on those structures. optB88-vdW is close kin to rev-vdW-DF2, so their agreement shows little, and RPBE has no dispersion, so it binds large fragments too weakly. A star marks what is adsorbed. Each fragment is alone in its cell on a clean face, where a film that grows is crowded and rough. Energies are electronic, with no zero-point energy unless they say so. The slab is Ru64, with its lowest 32 atoms held, in a cell of 1.02 nm² by 22.5 Å, with a dipole correction. Its k-mesh is 2×2 shifted for structures and 3×3 shifted for energies, which are extrapolated from a Gaussian smearing of 0.2 eV. Each energy had a search for lower electronic states. rev-vdW-DF2's also tested for a magnet, and the other methods have spin only where it found one. Wavenumbers are with the slab held still, so by the reduced mass the stretch of a bond to one of its atoms is too low, by up to about half where that atom is much the lighter. Reactants and products are each at their lowest found, and apart, from runs that aren't among those timed here. Atoms count as bonded within 1.22 times the sum of their covalent radii plus 0.1 Å, and hollows of different stacking aren't told apart.", "search": "The learned potential PET-MAD began 18 scans and 40 guesses with the bonds half made, and refined the lowest, which it also tried at 24 other places. Another learned potential climbed from 32 copies of the lowest tops. DFT tried 2 of the lowest paths, and a lower one may exist. Moves between sites and conformers are taken to be faster than the step. One calculator jumped between all these structures, which is the likely cause of any warning on its trajectory's energy.", "known_errors": ["Against 15 barriers of small molecules on Ru, Rh, Ir and NiAl, derived from measurements (three are those of functionals that match molecular beams, one of them RPBE), the mean absolute error was 0.41 eV (46% of the mean size) in rev-vdW-DF2, 0.50 (55%) in r²SCAN+rVV10, 0.35 (39%) in optB88-vdW and 0.16 (18%) in RPBE. On average rev-vdW-DF2 put the 7 from the gas 0.56 eV (77%) too low, the 5 splittings on the surface 0.29 eV (31%) too low and the 3 recombinations 0.28 eV (22%) too high. In rev-vdW-DF2, 29 differences between them of over 0.2 eV (0.87 on average) were 58% off, and 86% had the right sign. So rev-vdW-DF2 missed our pass mark (0.2 eV and 25%, with differences under 50% off and 85% right in sign). RPBE met it. Trends between faces are barely tested. No measured case had a halogen, a precursor or a large ligand, or was on Mo or a silicide.", "A random 162 steps were searched again on PET-MAD alone, about three times as hard and from another seed. In rev-vdW-DF2 its top was over 0.1 eV lower (about 14% of a typical barrier) in 24, and that much higher in 11. Only 10 of the lower ones were converged saddles that lead to the products, and those were at most 0.5 eV lower.", "As a test of the program alone, VASP made r²SCAN+rVV10 single points on the same structures for 1099 steps of smaller fragments without spin. Its barriers differed from our DFT code's by a mean 0.004 eV (0.6% of their mean size), and by at most 0.03."], "outcome": "On the lowest proposed path DFT couldn't converge this step's saddle, so the barrier is only an estimate, which may be too high or too low. The top is no stationary point: DFT relaxed it with its reacting coordinates held where PET-MAD's path was highest, and with springs on any other bond within the adsorbate that was about to part. ", "reaction_energy_eV": {"rev-vdW-DF2": 1.48, "r²SCAN+rVV10": 1.56, "optB88-vdW": 1.43, "RPBE": 1.5, "range": "0.13 eV, 9% of their mean size (0.13 eV without RPBE)", "signs": "agree"}, "in_rev-vdW-DF2": {"apart": {"H2O*": "O to 1 Ru", "Cl*": "Cl to 3 Ru", "HCl*": "Cl to 1 Ru", "OH*": "O to 3 Ru"}, "at_the_top": {"bonds_to_the_slab_Å": {"O1–Ru(s)": [2.14, 2.19, 2.2], "Cl4–Ru(s)": [2.62]}, "own_bonds_Å": {"O1–H2": 0.97, "H3–Cl4": 1.3}, "bader_charge_e": -0.5, "bader_charges_e": {"O1": -1.1, "H2": 0.58, "H3": 0.29, "Cl4": -0.27}, "work_function_eV": {"clean": 5.3, "with_it": 4.52}, "d_band_centre_of_the_bonded_atoms_when_clean_eV": -1.46, "largest_move_of_a_slab_atom_Å": 0.05, "wavenumbers_cm-1": "236i 57i 64 111 181 199 224 424 444 480 2646 3636"}}, "run_times": ["a search for a fragment's poses with the learned potential PET-MAD (67 atoms): 61 s on 16 vCPUs (AMD EPYC).", "a search for a step's saddles with the learned potential PET-MAD (68 atoms): 1,644 s on 16 vCPUs (AMD EPYC).", "rev-vdW-DF2 search for a saddle and its ends in our DFT code, with the learned potential PET-MAD choosing the steps, 2 runs (68 atoms): 827 to 1,306 s each on 16 vCPUs (AMD EPYC).", "rev-vdW-DF2 relaxation of a slab in our DFT code (64 atoms): 29 s on 16 vCPUs (AMD EPYC).", "rev-vdW-DF2 single point on a slab in our DFT code, with a search for lower electronic states, 3 runs (64 to 68 atoms): 16 to 310 s each on 16 vCPUs (AMD EPYC).", "r²SCAN+rVV10 single point on a slab in our DFT code, with a search for lower electronic states, 2 runs (64 to 68 atoms): 128 to 130 s each on 16 vCPUs (AMD EPYC).", "optB88-vdW single point on a slab in our DFT code, with a search for lower electronic states, 2 runs (64 to 68 atoms): 32 to 49 s each on 16 vCPUs (AMD EPYC).", "RPBE single point on a slab in our DFT code, with a search for lower electronic states, 2 runs (64 to 68 atoms): 24 to 38 s each on 16 vCPUs (AMD EPYC).", "searches for saddles and their ends with a learned potential, and not DFT (68 atoms): 43 s on one shared H100.", "rev-vdW-DF2 force constants of an adsorbate by finite differences in our DFT code (68 atoms): 363 s on 16 vCPUs (AMD EPYC)."]}